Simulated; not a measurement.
{"material": "amorphous SiO₂/largely crystalline HfO₂ with an oxide layer of 75% Ce and 25% Tc", "family": "dipole layers between amorphous silica and largely crystalline hafnia", "design": {"dopant": "Ce", "codopant": "Tc", "share": 25}, "added_cations_1e14_per_cm2": {"Ce": 5.44, "Tc": 1.81}, "method": "Learned potentials made this structure. NEP89 quenched the two films, and PET-MAD relaxed them, and then, with every mass set to 25 u, melted the middle of the stack at 5000 K, held it at 3200 K for 4.5 ps, cooled it to 1400 K in 9 ps and then to 100 K, and relaxed it. r²SCAN at 500 eV (PAW, Γ point, dipole correction) then relaxed it for up to 12 steps, towards 0.12 eV/Å. Atoms tagged 0 stayed where the potentials put them, and those tagged 2 moved as one body. The undoped stacks' and crystalline oxides' values were calculated beforehand in the DFT code, with the same PAW files. A threshold shift is the vacuum step of a blank, which is the same stack with a layer of HfO₂, less this stack's. In trials with Tc alone, no chain of bonds joined the silica to the hafnia in 8 of 11 cells. The shift of such a cell is that of two separate faces with the oxide between them, and not of a bonded gate stack.", "check_against_measurements": "This method missed its check: for six elements, differences between mean shifts were 0.32 V off, where 0.25 was allowed and predicting no change gives 0.44. That supports a large change's direction, and not its size. The other quantities are unchecked. No measured shift was compared for Ce. No measured shift was compared for Tc.", "limits": "There is no silicon channel, gate metal or fixed charge, and the layer was put at the interface by hand. The potentials have no explicit long-range electrostatics. PET-MAD's energies favour large dipoles more than r²SCAN's do, so it probably exaggerates differences between layers. The slab's free faces can set its gap. The melt's height is fixed by an assumed volume for each oxide, which the added thickness mostly repeats.", "note": "This is one small glass. Its step scatters from glass to glass by 0.6 to 1.2 V, depending on the layer, so only the mean of many is a prediction. A state's shares are as the DFT code divides it among the atoms, and another division would give other shares.", "zero_of_the_shifts": "The blank only adds HfO₂ to HfO₂, which should shift nothing, yet its vacuum step lies 0.26 ± 0.05 V from that of the stack with no layer, for an unknown cause. So the zero of these shifts is unsure by about that much, and those from the blank were mostly more negative than the measured ones.", "threshold_shift_of_all_cells_V": {"mean": -0.52, "standard_error": 0.061, "cells": 114, "mean_from_the_stack_with_no_layer": -0.253}, "r2SCAN": {"vacuum_step_hafnia_less_silica_eV": -1.238, "slab_gap_eV": 1.517, "highest_filled_state_shares": {"O": 0.95, "Si": 0.0, "Hf": 0.04, "Tc": 0.0, "Ce": 0.01}, "lowest_empty_state_shares": {"O": 0.04, "Si": 0.0, "Hf": 0.0, "Tc": 0.0, "Ce": 0.96}, "threshold_shift_V": -0.354, "largest_force_left_eV_per_angstrom": 0.321, "dopants": {"Ce": {"effective_coordination_number": 4.97, "oxygen_bond_angstrom": 2.206, "share_of_its_oxygens_on_Si": 0.39, "share_of_its_oxygens_on_Hf": 0.71}, "Tc": {"effective_coordination_number": 4.21, "oxygen_bond_angstrom": 1.752, "share_of_its_oxygens_on_Si": 0.0, "share_of_its_oxygens_on_Hf": 0.56}}, "Si_O_Si_bridges": 40, "oxygens_on_one_Si": 16, "O_O_bonds": 0}, "structure_from_the_learned_potentials": {"cell_angstrom": [10.5, 10.5, 30.0], "elements": "O O O Si O Si O Si O O O Si Si O Si O Si O O Si O O O Si Si O O O Si Si O Si O Si O Si O Si O Si O O Si O Si O O O O Si O O O O O O O O O O Si O Si O Si O O O O O Si O O O O O Hf O Hf Hf Hf Hf O O O O Hf O O Hf O O Hf O O Hf O O Hf O O O Hf O O O O Hf O Hf Hf O O O Hf O Hf O Hf O Hf O O Hf O O O O O O O O O O Hf Hf O Hf O Hf O O Hf O O O O O O Tc O O O O O Tc O O Ce O Ce O Ce Ce O Ce O Ce O O O", "tags": "000101100101110000010110110111000110101010011011010010101100001101010001111121112211212122222212221121112121221222111212111222212112112122122112111111111111111111111111111", "positions_angstrom": [[5.747, 2.725, 7.508], [1.735, 3.892, 5.539], [0.318, 4.396, 7.686], [6.018, 3.408, 8.977], [6.294, 5.914, 7.368], [4.846, 2.137, 11.438], [1.47, 4.151, 10.203], [0.259, 4.372, 6.058], [9.318, 0.576, 5.278], [1.005, 1.495, 11.769], [5.131, 6.697, 5.272], [0.274, 7.981, 11.414], [0.57, 4.98, 9.164], [8.288, 9.396, 13.875], [8.843, 1.992, 5.938], [10.344, 5.91, 5.655], [7.461, 5.685, 8.47], [9.013, 8.357, 5.918], [1.593, 8.544, 7.642], [5.373, 9.786, 11.419], [6.5, 4.325, 5.317], [5.458, 9.064, 9.919], [9.823, 0.781, 9.901], [5.953, 2.95, 5.919], [1.56, 7.858, 9.061], [4.762, 8.692, 12.43], [3.918, 0.04, 8.504], [9.748, 5.388, 9.968], [8.63, 6.05, 10.923], [4.224, 8.966, 8.878], [9.634, 3.344, 5.448], [9.035, 6.769, 6.12], [1.346, 0.962, 8.31], [1.766, 8.438, 15.444], [9.3, 7.272, 11.789], [6.416, 5.857, 5.739], [0.207, 8.26, 9.785], [2.049, 9.017, 6.159], [4.398, 0.575, 11.319], [10.226, 0.905, 8.341], [7.418, 6.463, 9.907], [4.352, 7.884, 7.611], [3.193, 3.701, 6.267], [1.614, 6.241, 8.858], [7.723, 5.32, 13.49], [0.735, 9.336, 5.302], [3.003, 8.251, 9.74], [4.963, 4.61, 9.32], [9.304, 1.963, 7.507], [7.821, 0.241, 13.164], [8.743, 6.346, 7.692], [9.842, 10.011, 7.614], [9.258, 4.116, 16.826], [4.4, 3.028, 5.354], [6.782, 10.338, 11.967], [3.531, 5.275, 6.748], [5.938, 2.379, 10.216], [3.54, 3.066, 11.179], [7.236, 1.981, 5.603], [2.794, 10.474, 6.267], [9.833, 9.723, 6.014], [7.792, 6.409, 5.164], [10.257, 0.525, 11.46], [7.302, 1.207, 14.354], [3.943, 6.858, 6.375], [9.028, 0.994, 12.391], [7.516, 4.09, 8.787], [8.089, 4.927, 11.963], [2.828, 7.73, 5.561], [3.059, 2.506, 7.39], [2.815, 0.906, 7.619], [1.49, 6.999, 11.687], [2.42, 2.479, 14.236], [9.084, 5.328, 21.045], [0.402, 2.697, 19.182], [0.029, 7.888, 19.068], [0.418, 5.556, 24.405], [1.059, 5.168, 15.499], [8.906, 7.704, 14.549], [0.571, 1.439, 20.733], [2.17, 8.22, 23.301], [7.417, 5.557, 24.405], [5.137, 6.482, 15.656], [3.814, 5.431, 12.441], [7.419, 6.809, 22.822], [5.66, 2.772, 21.211], [9.168, 8.22, 23.304], [9.027, 9.677, 17.626], [7.416, 4.085, 23.018], [5.665, 2.969, 23.307], [0.417, 9.335, 23.018], [9.166, 4.409, 24.833], [7.419, 0.304, 24.411], [7.416, 1.558, 22.83], [5.576, 5.457, 20.615], [0.418, 0.303, 24.412], [5.672, 9.657, 24.833], [2.168, 4.407, 24.835], [9.176, 3.935, 19.552], [0.077, 10.255, 19.754], [7.42, 9.338, 23.014], [2.372, 0.312, 20.656], [3.624, 6.657, 17.089], [2.451, 0.406, 17.758], [5.663, 1.601, 24.784], [2.913, 7.368, 14.972], [2.166, 6.849, 24.773], [0.36, 6.599, 20.71], [5.668, 6.852, 24.775], [3.916, 5.556, 24.403], [2.019, 4.056, 19.269], [3.914, 4.083, 23.015], [9.166, 9.655, 24.836], [9.169, 1.599, 24.784], [5.95, 2.501, 14.812], [0.284, 5.208, 19.192], [7.365, 6.567, 20.69], [2.165, 1.597, 24.786], [2.638, 1.167, 15.905], [5.665, 4.411, 24.829], [3.947, 1.549, 20.712], [9.202, 7.89, 21.194], [2.42, 5.484, 20.588], [2.166, 2.966, 23.31], [0.417, 6.808, 22.82], [3.918, 6.809, 22.82], [2.17, 9.654, 24.831], [7.681, 5.215, 18.922], [9.17, 6.85, 24.777], [10.19, 3.194, 14.164], [2.096, 7.951, 21.108], [0.417, 1.556, 22.828], [7.527, 2.6, 19.198], [2.109, 2.808, 21.178], [9.166, 2.968, 23.309], [4.029, 6.834, 20.705], [3.915, 1.557, 22.828], [5.67, 8.22, 23.301], [9.205, 2.501, 21.156], [3.92, 0.304, 24.411], [3.922, 9.336, 23.017], [8.186, 10.214, 20.197], [7.148, 1.379, 20.714], [0.418, 4.083, 23.018], [2.799, 5.006, 17.676], [0.286, 8.084, 14.951], [6.214, 3.6, 16.722], [0.174, 9.517, 11.941], [5.472, 0.413, 20.239], [0.074, 3.828, 15.711], [7.768, 7.869, 19.1], [5.356, 5.887, 17.99], [9.026, 5.61, 14.423], [7.024, 6.805, 13.531], [2.159, 9.964, 15.071], [9.083, 9.064, 19.173], [4.519, 1.498, 15.741], [8.028, 7.451, 16.271], [1.765, 3.215, 12.549], [2.004, 8.133, 17.049], [5.675, 3.954, 18.912], [3.752, 2.832, 19.152], [4.669, 7.013, 13.647], [7.078, 5.625, 16.515], [3.734, 7.708, 18.894], [3.374, 5.408, 10.469], [5.735, 7.9, 21.209], [2.079, 9.306, 19.025], [5.348, 2.474, 12.922], [1.062, 2.62, 16.493], [6.771, 4.343, 14.322]]}, "structure_after_r2SCAN": {"cell_angstrom": [10.5, 10.5, 30.0], "elements": "O O O Si O Si O Si O O O Si Si O Si O Si O O Si O O O Si Si O O O Si Si O Si O Si O Si O Si O Si O O Si O Si O O O O Si O O O O O O O O O O Si O Si O Si O O O O O Si O O O O O Hf O Hf Hf Hf Hf O O O O Hf O O Hf O O Hf O O Hf O O Hf O O O Hf O O O O Hf O Hf Hf O O O Hf O Hf O Hf O Hf O O Hf O O O O O O O O O O Hf Hf O Hf O Hf O O Hf O O O O O O Tc O O O O O Tc O O Ce O Ce O Ce Ce O Ce O Ce O O O", "tags": "000101100101110000010110110111000110101010011011010010101100001101010001111121112211212122222212221121112121221222111212111222212112112122122112111111111111111111111111111", "positions_angstrom": [[5.747, 2.725, 7.508], [1.735, 3.892, 5.539], [0.318, 4.396, 7.686], [5.997, 3.435, 8.969], [6.294, 5.914, 7.368], [4.917, 2.158, 11.493], [1.574, 4.084, 10.199], [0.259, 4.372, 6.058], [9.318, 0.576, 5.278], [1.053, 1.328, 11.598], [5.131, 6.697, 5.272], [0.369, 7.817, 11.408], [0.661, 4.913, 9.167], [8.442, 9.169, 13.851], [8.843, 1.992, 5.938], [10.344, 5.91, 5.655], [7.461, 5.685, 8.47], [9.013, 8.357, 5.918], [1.593, 8.544, 7.642], [5.366, 9.772, 11.422], [6.5, 4.325, 5.317], [5.457, 9.062, 9.92], [9.792, 0.674, 9.88], [5.953, 2.95, 5.919], [1.602, 7.79, 9.021], [4.662, 8.727, 12.418], [3.918, 0.04, 8.504], [9.824, 5.282, 9.975], [8.689, 5.913, 10.925], [4.226, 8.968, 8.873], [9.634, 3.344, 5.448], [9.035, 6.769, 6.12], [1.346, 0.962, 8.31], [2.005, 7.918, 15.319], [9.43, 7.075, 11.849], [6.416, 5.857, 5.739], [0.242, 8.085, 9.789], [2.049, 9.017, 6.159], [4.452, 0.606, 11.312], [10.226, 0.905, 8.341], [7.497, 6.434, 9.932], [4.352, 7.884, 7.611], [3.193, 3.701, 6.267], [1.697, 6.177, 8.839], [7.731, 5.144, 13.452], [0.735, 9.336, 5.302], [3.007, 8.244, 9.728], [4.936, 4.623, 9.316], [9.304, 1.963, 7.507], [7.914, 0.017, 13.178], [8.743, 6.346, 7.692], [9.842, 10.011, 7.614], [9.57, 3.785, 16.853], [4.4, 3.028, 5.354], [6.812, 10.159, 12.022], [3.531, 5.275, 6.748], [5.926, 2.42, 10.22], [3.614, 3.151, 11.435], [7.236, 1.981, 5.603], [2.794, 10.474, 6.267], [9.833, 9.723, 6.014], [7.792, 6.409, 5.164], [10.288, 0.348, 11.4], [7.422, 0.962, 14.39], [3.943, 6.858, 6.375], [9.089, 0.789, 12.371], [7.516, 4.09, 8.787], [8.094, 4.768, 11.914], [2.828, 7.73, 5.561], [3.059, 2.506, 7.39], [2.815, 0.906, 7.619], [1.605, 6.842, 11.672], [2.356, 1.891, 14.052], [9.212, 4.929, 20.97], [0.567, 2.313, 19.105], [0.178, 7.499, 18.984], [0.564, 5.143, 24.331], [1.265, 4.484, 15.077], [9.121, 7.44, 14.412], [0.726, 1.052, 20.657], [2.315, 7.807, 23.226], [7.563, 5.144, 24.331], [5.464, 6.762, 15.813], [4.404, 5.682, 12.337], [7.565, 6.396, 22.747], [5.821, 2.384, 21.134], [9.313, 7.807, 23.229], [9.192, 9.345, 17.625], [7.562, 3.672, 22.943], [5.811, 2.556, 23.233], [0.563, 8.922, 22.943], [9.312, 3.996, 24.758], [7.565, -0.109, 24.337], [7.561, 1.145, 22.755], [5.708, 5.078, 20.445], [0.564, -0.11, 24.337], [5.818, 9.244, 24.758], [2.314, 3.994, 24.76], [9.342, 3.553, 19.476], [0.212, 9.846, 19.743], [7.566, 8.925, 22.94], [2.544, -0.066, 20.49], [3.786, 6.287, 17.033], [2.614, -0.05, 17.564], [5.808, 1.188, 24.709], [3.068, 6.725, 14.936], [2.312, 6.436, 24.698], [0.509, 6.227, 20.638], [5.813, 6.439, 24.701], [4.062, 5.143, 24.329], [2.183, 3.68, 19.184], [4.06, 3.67, 22.941], [9.311, 9.242, 24.761], [9.315, 1.186, 24.709], [6.127, 2.318, 14.839], [0.443, 4.834, 19.157], [7.493, 6.16, 20.61], [2.311, 1.184, 24.712], [2.822, 0.673, 15.719], [5.811, 3.998, 24.755], [4.106, 1.179, 20.631], [9.338, 7.501, 21.098], [2.599, 5.085, 20.511], [2.311, 2.553, 23.236], [0.563, 6.395, 22.746], [4.064, 6.396, 22.745], [2.316, 9.241, 24.756], [7.837, 4.838, 18.822], [9.316, 6.437, 24.703], [10.041, 2.584, 14.262], [2.232, 7.56, 21.021], [0.563, 1.143, 22.754], [7.716, 2.2, 19.12], [2.266, 2.411, 21.108], [9.311, 2.555, 23.234], [4.173, 6.431, 20.635], [4.06, 1.144, 22.754], [5.816, 7.807, 23.226], [9.364, 2.095, 21.076], [4.066, -0.109, 24.336], [4.068, 8.923, 22.942], [8.291, 9.791, 20.161], [7.309, 0.997, 20.644], [0.563, 3.67, 22.944], [2.888, 4.624, 17.562], [0.547, 7.73, 14.693], [6.588, 3.249, 16.66], [0.266, 9.362, 11.9], [5.636, 0.089, 20.067], [0.234, 3.265, 15.664], [7.894, 7.447, 18.986], [5.48, 5.368, 17.799], [9.08, 5.326, 14.342], [7.19, 6.698, 13.469], [2.643, 9.362, 14.928], [9.202, 8.656, 19.14], [4.618, 1.331, 15.663], [8.393, 7.197, 16.196], [1.697, 2.98, 12.554], [2.109, 7.684, 16.941], [5.87, 3.474, 18.761], [3.904, 2.459, 19.072], [4.97, 7.17, 13.782], [7.302, 5.468, 16.534], [3.873, 7.299, 18.814], [3.425, 5.467, 10.614], [5.888, 7.501, 21.128], [2.187, 8.906, 18.914], [5.552, 2.356, 12.937], [1.225, 2.043, 16.421], [6.696, 4.29, 14.318]]}, "run_times": ["melt and quench of 2 cells with the learned potential PET-MAD, 64 runs (171 atoms): 2,659 to 7,281 s each on 4 vCPUs (AMD EPYC, Intel Xeon).", "r²SCAN relaxation, 127 runs (171 atoms): 703 to 15,956 s each on 16 vCPUs (AMD EPYC, Intel Xeon).", "HSE06 single point, 4 runs (171 atoms): 905 to 3,491 s each on 16 vCPUs (AMD EPYC, Intel Xeon).", "r²SCAN relaxation, with no result as it passed its time limit: 21,604 s on 16 vCPUs (AMD EPYC)."]}